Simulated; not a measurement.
{"step": "SiH2Cl2* → SiHCl2* + H*", "covered_by": "Cl*, 10 in the cell, or 8.0 a nm²", "face": "tetragonal WSi₂(112)", "about": "Part of a network of reactions for the thermal atomic layer deposition of WSi2 on itself. The slab was cut from the crystal at rev-vdW-DF2's lattice (a = 3.226, c = 7.858 Å), and is 8.4 Å thick, with its lowest 57% of atoms held and Si outermost. In rev-vdW-DF2 it had the lowest surface energy of 19 endings of 9 low-index faces that aren't polar, each in its smallest cell, at chemical potentials midway between those of the film's equilibria with its two neighbouring solids. In rev-vdW-DF2's tests of this slab with Cl, CO and an adatom, a finer k-mesh than the energies' moved an energy of adsorption by up to 0.005 eV (0.3%), a wider cell (where the site was the same) by 0.04 eV (2.4%), and more held layers by 0.09 eV (5.5%), where the percentages are of those energies' mean size. Its outer atoms shift off their symmetric places, in patterns that lie within 0.02 eV a cell of one another. The film is taken to be this form of the crystal, though it may grow in another, or be amorphous.", "method": "Plane-wave PAW DFT in our DFT code. rev-vdW-DF2 made the structures and vibrations, from starts that learned potentials proposed, and r²SCAN+rVV10, optB88-vdW and RPBE are single points on those structures. optB88-vdW is close kin to rev-vdW-DF2, so their agreement shows little. RPBE has no dispersion, so it binds large fragments too weakly, to the slab and to each other. A star marks what is adsorbed. Energies are electronic, with no zero-point energy unless they say so. PET-MAD ran with D3 dispersion. The slab is W24Si60, with its lowest 48 atoms held, in a cell of 1.24 nm² by 27.5 Å, with a dipole correction. Its k-mesh is 2×2 shifted for structures and 3×3 for energies, which are extrapolated from a Gaussian smearing of 0.2 eV. Each energy had a search for lower electronic states. rev-vdW-DF2's also tested for a magnet, and the other methods have spin only where it found one. In a bond or a structure the slab's atoms are marked (s) and the layer's (l), and z is from the slab's highest atom under the layer alone. Atoms count as bonded within 1.22 times the sum of their covalent radii plus 0.1 Å, and hollows of different stacking aren't told apart. Wavenumbers are with the slab held still, so by the reduced mass the stretch of a bond to one of its atoms is too low, by up to about half where that atom is much the lighter. The layer is held still too, so the stretch of a heavy atom's bond to one of its light atoms can be several times too low. The layer's copies are spectators, and whatever the equation names is added to them. Every structure has that same count, which stay whole on the slab but are arranged anew, and its energy is taken against the layer alone, as its own search arranged it, which needn't be the lowest way. What is added can squeeze the spectators into the rest of a small cell, which can cost more than on a wide face at this coverage. Only a metal atom that is added, bare or in a complex, may bond to spectators, and not if one of its ligands is their like. Any other bond to one counts as another species, and so as another step. Whether such a layer would form, or last at a process's temperature, isn't tested here. Each reactant and product is at its lowest found, in a cell of its own with the whole layer. But SiH2Cl2* was sought by landing the free molecule, so a lower form may lie behind a barrier. A path may pass through such a form, and the values still count from the given one.", "the_layer_alone_in_rev-vdW-DF2": {"copies_by_their_bonds": {"Cl to 1 Si": 9, "Cl to 1 Si and 1 W": 1}, "it_rebuilds_the_face": "It moves atoms of the slab by up to about 1.8 Å."}, "search": "The learned potential PET-MAD began 18 scans and 40 guesses with the bonds half made, tried tops in 112 further arrangements of the spectators, and refined the lowest. DFT tried 2 of its lowest paths, and a lower one may exist. Moves between sites, of the spectators too, are taken to be faster than the step.", "known_errors": ["Against 15 barriers of small molecules on Ru, Rh, Ir and NiAl, derived from measurements (three are those of functionals that match molecular beams, one of them RPBE), the mean absolute error was 0.41 eV (46% of the mean size) in rev-vdW-DF2, 0.50 (55%) in r²SCAN+rVV10, 0.35 (39%) in optB88-vdW and 0.16 (18%) in RPBE. On average rev-vdW-DF2 put the 7 from the gas 0.56 eV (77%) too low, the 5 splittings on the surface 0.29 eV (31%) too low and the 3 recombinations 0.28 eV (22%) too high. In rev-vdW-DF2, 29 differences between them of over 0.2 eV (0.87 on average) were 58% off, and 86% had the right sign. So rev-vdW-DF2 missed our pass mark (0.2 eV and 25%, with differences under 50% off and 85% right in sign). RPBE met it. Trends between faces are barely tested. No measured case had a halogen, a precursor or a large ligand, or was on Mo or a silicide.", "That check is of clean faces. Among spectators only two values were checked, water's binding among O on Ru and CO's barrier to burning among O on Rh (with 0.44 of a layer, against the measured 0.5), and the mean absolute error was 0.18 eV (20% of the mean size) in rev-vdW-DF2, 0.33 (37%) in r²SCAN+rVV10, 0.18 (21%) in optB88-vdW and 0.27 (30%) in RPBE. These are too few for a pass.", "A lower arrangement may exist. A fragment that is no step's reactant has seldom had such a start.", "Of 161 random states and tops on covered faces, a search twice as long from another seed found one lower by over 0.1 eV for 29 (18%), by 1.12 eV at most, and only a higher one for 25. It found one for 1 of the 2 that had none.", "In 14 random cases with no spin in the narrower cells, VASP's r²SCAN+rVV10 gave the saddles' heights over their two ends within 0.008 eV of this program's on average (1.0% of their mean size), and 0.04 eV at worst."], "outcome": "The top is a saddle that was converged on DFT's forces, with a negative curvature along its mode. DFT relaxations from its two sides gave the structures before and after it. Those could stop at 0.05 eV/Å, so either may be a shelf and no true minimum.", "top_above_the_reactants_eV": {"covered": {"r²SCAN+rVV10": 2.34, "optB88-vdW": 2.23, "RPBE": 3.03}, "clean": {"rev-vdW-DF2": 0.25, "r²SCAN+rVV10": 0.3, "optB88-vdW": 0.33, "RPBE": 0.31}}, "top_above_the_free_molecule_eV": {"covered": {"r²SCAN+rVV10": 2.0, "optB88-vdW": 1.78, "RPBE": 3.24, "signs": "agree"}, "clean": {"rev-vdW-DF2": -0.13, "r²SCAN+rVV10": -0.09, "optB88-vdW": -0.13, "RPBE": 0.49}}, "top_above_the_products_eV": {"covered": {"r²SCAN+rVV10": 1.41}, "clean": {"rev-vdW-DF2": 1.5, "r²SCAN+rVV10": 1.72, "optB88-vdW": 1.56, "RPBE": 1.53}}, "reaction_energy_eV": {"covered": {"optB88-vdW": 0.98, "RPBE": 1.78, "signs": "agree"}, "clean": {"r²SCAN+rVV10": -1.42, "optB88-vdW": -1.23, "RPBE": -1.22}}, "rise_of_the_top_from_the_clean_face_eV": {"r²SCAN+rVV10": 2.09, "optB88-vdW": 1.91, "RPBE": 2.76, "signs": "agree"}, "rates": {"about": "By transition-state theory, at kT/h over the highest in free energy of the top and the two sides, with no tunnelling, diffusion or count of equivalent paths. Where two fragments meet, a constant is per site, and is to be multiplied by both coverages. The adsorbate's atoms vibrate harmonically on a rigid slab, with imaginary modes and those under 50 cm⁻¹ raised to that, which understates the entropy of what is loosely bound. They leave out the layer's own vibrations and the entropy of its arrangements.", "°C": [200, 300, 400], "forward": {"rev-vdW-DF2_zero_point_change_to_the_top_eV": -0.05, "rev-vdW-DF2_prefactor_over_the_top_at_300_°C_per_s": "5.8e+11", "log10_rate_constant_per_s": {"rev-vdW-DF2": [-10.7, -6.8, -4.0], "r²SCAN+rVV10": [-12.6, -8.3, -5.3], "optB88-vdW": [-11.5, -7.4, -4.5], "RPBE": [-19.9, -14.4, -10.5], "range": [9.2, 7.6, 6.5], "range_without_RPBE": [1.9, 1.5, 1.3]}}, "backward": {"rev-vdW-DF2_zero_point_change_to_the_top_eV": -0.02, "rev-vdW-DF2_prefactor_over_the_top_at_300_°C_per_s": "1.3e+13", "log10_rate_constant_per_s": {"rev-vdW-DF2": [0.1, 2.4, 4.0], "r²SCAN+rVV10": [-1.7, 0.9, 2.8], "optB88-vdW": [0.0, 2.3, 3.9], "RPBE": [0.1, 2.4, 4.0], "range": [1.8, 1.5, 1.2], "range_without_RPBE": [1.8, 1.5, 1.2]}}, "from_the_gas": {"about": "Of an ideal gas that is trapped at every collision, and then either leaves or takes this step, on 15 sites a nm². It assumes a free way to where the path begins, which may be a ready hole in the layer, so the real chance may be orders of magnitude lower.", "collisions_per_site_and_s_at_10_Pa": [8000.0, 7300.0, 6700.0], "log10_chance_per_collision_if_the_way_in_is_free": {"rev-vdW-DF2": [-23.6, -20.1, -17.6], "r²SCAN+rVV10": [-25.4, -21.6, -18.8], "optB88-vdW": [-23.1, -19.7, -17.2], "RPBE": [-38.7, -32.5, -28.2], "range": [15.6, 12.8, 11.0], "range_without_RPBE": [2.3, 1.9, 1.6]}}}, "in_rev-vdW-DF2": {"apart": {"SiH2Cl2*": "it lies clear of the slab", "SiHCl2*": "Si to 1 Si", "H*": "H to 1 Si"}, "along_the_path": {"before": {"eV_against_the_top_on_the_structures_mesh": -0.94, "parting_Si2–H3_Å": 1.52, "bonded": "no bond to the slab"}, "top": {"eV_against_the_top_on_the_structures_mesh": 0.0, "parting_Si2–H3_Å": 1.85, "bonded": "H to 1 Si"}, "after": {"eV_against_the_top_on_the_structures_mesh": -0.41, "parting_Si2–H3_Å": 2.6, "bonded": "Si to 1 Si; H to 1 Si"}}, "at_the_top": {"bonds_to_the_slab_Å": {"H3–Si(s)": [1.55]}, "own_bonds_Å": {"Cl1–Si2": 2.06, "Si2–H3": 1.85, "Si2–H4": 1.48, "Si2–Cl5": 2.06}, "bader_charge_e": -0.32, "bader_charges_e": {"Cl1": -0.69, "Si2": 2.27, "H3": -0.63, "H4": -0.58, "Cl5": -0.69}, "work_function_eV": {"the_layer_alone": 5.82, "with_it": 5.61}, "wavenumbers_cm-1": "136i 48 57 75 97 145 189 330 474 535 600 693 913 1778 2216", "to_the_nearest_spectators_Å": ["H4–Cl(l) 2.69", "Cl5–Cl(l) 3.24", "Cl5–Cl(l) 3.32"], "structure_Å": "Cl1 0.00 0.00 2.72; Si2 -1.18 -1.10 1.43; H3 -1.08 0.42 0.37; H4 -2.61 -0.74 1.52; Cl5 -1.05 -3.03 2.10; Si(s) -1.36 0.60 -1.15; Cl(l) -4.27 1.37 1.35; Cl(l) -0.45 -5.36 -0.06; Cl(l) 2.08 -2.61 1.08"}}, "notes": ["In RPBE the reactant lies above the free molecule at this structure, so barriers and rates from that state mean little there."], "doubts": ["Some of these results are doubtful; see the notes after them."], "notes_on_the_results": {"doubts": ["SiH2Cl2*, with the layer, moves an atom of the slab by about 1.8 Å, so it doesn't simply lie on the face as that was cut.", "SiHCl2*, with the layer, moves an atom of the slab by about 1.82 Å, so it doesn't simply lie on the face as that was cut.", "In rev-vdW-DF2 1 of 5 starts of SiHCl2* on the clean face didn't stay as they were. The lowest of those became SiCl2* + H*, 0.32 eV below the given state, which may be short-lived.", "H*, with the layer, moves an atom of the slab by about 1.74 Å, so it doesn't simply lie on the face as that was cut.", "The top, with the layer, moves an atom of the slab by about 1.78 Å, so it doesn't simply lie on the face as that was cut."]}, "run_times": ["a search for a fragment's layers with the learned potential PET-MAD (102 atoms): 2,910 s on 16 vCPUs (AMD EPYC).", "anneals by molecular dynamics, and relaxations with a learned potential, and not DFT (94 atoms): 142 s on one shared H100.", "relaxations with a learned potential, and not DFT (94 atoms): 2 s on one shared H100.", "rev-vdW-DF2 relaxation of a slab in our DFT code, 5 runs (94 atoms): 62 to 220 s each on 16 vCPUs (AMD EPYC).", "rev-vdW-DF2 single point on a slab in our DFT code, with a search for lower electronic states, 4 runs (94 to 99 atoms): 36 to 698 s each on 16 vCPUs (AMD EPYC, Intel Xeon).", "a search for a fragment's poses with the learned potential PET-MAD (89 atoms): 483 s on 16 vCPUs (AMD EPYC).", "a search for a step's saddles with the learned potential PET-MAD, 2 runs (89 to 99 atoms): 597 to 3,062 s each on 16 vCPUs (AMD EPYC, Intel Xeon).", "a search for a fragment's poses among spectators with the learned potential PET-MAD (99 atoms): 1,102 s on 16 vCPUs (Intel Xeon).", "rev-vdW-DF2 search for a saddle and its ends in our DFT code, with the learned potential PET-MAD choosing the steps (99 atoms): 1,519 s on 16 vCPUs (Intel Xeon).", "r²SCAN+rVV10 single point on a slab in our DFT code, with a search for lower electronic states, 2 runs (94 to 99 atoms): 123 to 203 s each on 16 vCPUs (AMD EPYC, Intel Xeon).", "optB88-vdW single point on a slab in our DFT code, with a search for lower electronic states, 2 runs (94 to 99 atoms): 36 to 96 s each on 16 vCPUs (AMD EPYC, Intel Xeon).", "RPBE single point on a slab in our DFT code, with a search for lower electronic states, 2 runs (94 to 99 atoms): 33 to 67 s each on 16 vCPUs (AMD EPYC, Intel Xeon).", "rev-vdW-DF2 force constants of an adsorbate by finite differences in our DFT code (99 atoms): 532 s on 16 vCPUs (AMD EPYC)."]}